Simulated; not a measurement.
{"formula": "GaSbO4", "space_group": "P2_1/c", "property": "effective masses", "method": {"name": "r²SCAN without spin–orbit coupling or phonons, as the bare bands' conductivity masses, averaged over each edge's carriers at 300 K", "program": "The DFT code and BoltzTraP2 26.3.1", "known_error": "In our tests against HSE06 with spin–orbit coupling, r²SCAN's mean masses were 8% off for the electrons of 12 semiconductors and 13% off for the holes of nine, which were mostly too light."}, "notes": ["A carrier's mass is the harmonic mean over directions.", "The distance to the next band is the least at one k-point, among the states within 0.1 eV of the edge.", "The remaining notes are on the crystal's structure and ground state.", "The gap in r²SCAN is typically 20 to 30% too narrow, by our tests."], "values": {"electron_mass_mₑ": 0.27, "electron_masses_by_direction_mₑ": {"along [101]": 0.23, "along [10−1]": 0.29, "along b": 0.29}, "electron_density_of_states_mass_mₑ": 0.26, "effective_density_of_conduction_states_at_300_K_per_cm3": 3.4e+18, "conduction_bottom_at": "Γ", "distance_to_the_next_conduction_band_eV": 3.94, "hole_mass_mₑ": 1.6, "hole_masses_by_direction_mₑ": {"at 8° from [10−1]": 1.3, "along b": 1.6, "at 8° from [101]": 2.1}, "hole_density_of_states_mass_mₑ": 1.5, "effective_density_of_valence_states_at_300_K_per_cm3": 4.8e+19, "valence_top_at": "Γ", "distance_to_the_next_valence_band_eV": 0.48}, "structure": {"cell": {"a": 5.514, "b": 4.626, "c": 5.552, "beta": 113.59}, "sites": [["Ga", "2a", 0, 0, 0], ["Sb", "2d", 0.5, 0, 0.5], ["O", "4e", 0.1561, 0.193, 0.3457], ["O", "4e", 0.3465, 0.6982, 0.6528]], "relaxed_in": "r²SCAN", "starting_structure": "a calculated one from the Alexandria database"}, "ground_state": {"method": "r²SCAN", "program": "dft", "energy_above_hull_meV_per_atom": 0, "magnetic_order": "none"}, "run_times": {"this_property": ["r²SCAN single point with band energies, 2 runs (12 atoms, 64 k-points): 11 s (bands at 107 k-points) and 13 s (bands at 129 k-points) on 4 vCPUs (AMD EPYC).", "r²SCAN single point with band energies, 3 runs (12 atoms, 64 k-points): from 8 s (bands at 187 k-points) to 8 s (bands at 320 k-points) on 16 vCPUs (AMD EPYC), summing to 24 s.", "BoltzTraP2, band interpolation and Boltzmann transport (12 atoms, 2 bands, 403 irreducible k-points): 7 s on 4 vCPUs (AMD EPYC).", "Together these used 8.5 vCPU-minutes."]}}